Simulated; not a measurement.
{"step": "IrCl(CO)3* + AlH2* → Ir(CO)3* + AlH2Cl*", "face": "Ir(111)", "about": "Part of a network of reactions for the thermal atomic layer deposition of Ir on itself. The slab was cut from the crystal at rev-vdW-DF2's lattice (a = 3.859 Å), and is 11.1 Å thick, with its lowest 67% of atoms held. In rev-vdW-DF2's tests of this slab with Cl, CO and an adatom, a finer k-mesh than the energies' moved an energy of adsorption by up to 0.02 eV (1.0%), a wider cell (where the site was the same) by 0.05 eV (2.3%), and more held layers by 0.06 eV (2.9%), where the percentages are of those energies' mean size.", "method": "Plane-wave PAW DFT in our DFT code. rev-vdW-DF2 made the structures and vibrations, from starts that learned potentials proposed, and r²SCAN+rVV10, optB88-vdW and RPBE are single points on those structures. optB88-vdW is close kin to rev-vdW-DF2, so their agreement shows little, and RPBE has no dispersion, so it binds large fragments too weakly. A star marks what is adsorbed. Each fragment is alone in its cell on a clean face, where a film that grows is crowded and rough. Energies are electronic, with no zero-point energy unless they say so. The slab is Ir96, with its lowest 64 atoms held, in a cell of 1.03 nm² by 30 Å, with a dipole correction. Its k-mesh is 2×2 shifted for structures and 3×3 shifted for energies, which are extrapolated from a Gaussian smearing of 0.2 eV. Each energy had a search for lower electronic states. rev-vdW-DF2's also tested for a magnet, and the other methods have spin only where it found one. Wavenumbers are with the slab held still, so by the reduced mass the stretch of a bond to one of its atoms is too low, by up to about half where that atom is much the lighter. Reactants and products are each at their lowest found, and apart, from runs that aren't among those timed here. For a metal complex that any cycle doses, a whole silane, H2, O2, O3 and N2O, that is only among the forms in which it lands from the gas. Atoms count as bonded within 1.22 times the sum of their covalent radii plus 0.1 Å, and hollows of different stacking aren't told apart.", "search": "The learned potential PET-MAD began 18 scans and 40 guesses with the bonds half made, and refined the lowest, which it also tried at 24 other places. Another learned potential climbed from 32 copies of the lowest tops. DFT tried 2 of the lowest paths, and a lower one may exist. Moves between sites and conformers are taken to be faster than the step. One calculator jumped between all these structures, which is the likely cause of any warning on its trajectory's energy.", "known_errors": ["Against 15 barriers of small molecules on Ru, Rh, Ir and NiAl, derived from measurements (three are those of functionals that match molecular beams, one of them RPBE), the mean absolute error was 0.41 eV (46% of the mean size) in rev-vdW-DF2, 0.50 (55%) in r²SCAN+rVV10, 0.35 (39%) in optB88-vdW and 0.16 (18%) in RPBE. On average rev-vdW-DF2 put the 7 from the gas 0.56 eV (77%) too low, the 5 splittings on the surface 0.29 eV (31%) too low and the 3 recombinations 0.28 eV (22%) too high. In rev-vdW-DF2, 29 differences between them of over 0.2 eV (0.87 on average) were 58% off, and 86% had the right sign. So rev-vdW-DF2 missed our pass mark (0.2 eV and 25%, with differences under 50% off and 85% right in sign). RPBE met it. Trends between faces are barely tested. No measured case had a halogen, a precursor or a large ligand, or was on Mo or a silicide.", "In all 26 whole reactions that were checked against tabulated enthalpies (of metal halides, carbonyls and RuO₄), all four methods put the way from the gaseous precursor to the film too far uphill, by a mean 1.6 to 1.9 eV a molecule (47% to 57% of the mean size). Their spread doesn't show this error, and how it's shared among the steps is unknown.", "A random 162 steps were searched again on PET-MAD alone, about three times as hard and from another seed. In rev-vdW-DF2 its top was over 0.1 eV lower (about 14% of a typical barrier) in 24, and that much higher in 11. Only 10 of the lower ones were converged saddles that lead to the products, and those were at most 0.5 eV lower.", "As a test of the program alone, VASP made r²SCAN+rVV10 single points on the same structures for 1099 steps of smaller fragments without spin. Its barriers differed from our DFT code's by a mean 0.004 eV (0.6% of their mean size), and by at most 0.03."], "outcome": "The top is a saddle that was converged on DFT's forces, with a negative curvature along its mode. DFT relaxations from its two sides gave the structures before and after it. Those could stop at 0.05 eV/Å, so either may be a shelf and no true minimum.", "top_above_the_reactants_eV": {"rev-vdW-DF2": 0.29, "r²SCAN+rVV10": 0.4, "optB88-vdW": 0.28, "RPBE": 0.35, "range": "0.12 eV, 36% of their mean size (0.12 eV without RPBE)"}, "reaction_energy_eV": {"rev-vdW-DF2": -1.23, "r²SCAN+rVV10": -1.28, "optB88-vdW": -1.23, "RPBE": -1.77, "range": "0.54 eV, 39% of their mean size (0.05 eV without RPBE)", "signs": "agree"}, "rates": {"about": "By transition-state theory, at kT/h over the highest in free energy of the top and the two sides, with no tunnelling, diffusion or count of equivalent paths. Where two fragments meet, a constant is per site, and is to be multiplied by both coverages. The adsorbate's atoms vibrate harmonically on a rigid slab, with imaginary modes and those under 50 cm⁻¹ raised to that, which understates the entropy of what is loosely bound.", "°C": [200, 300, 400], "forward": {"rev-vdW-DF2_zero_point_change_to_the_top_eV": 0.0, "rev-vdW-DF2_prefactor_over_the_top_at_300_°C_per_s": "4.5e+12", "log10_rate_constant_per_s": {"rev-vdW-DF2": [9.6, 10.1, 10.5], "r²SCAN+rVV10": [8.4, 9.1, 9.6], "optB88-vdW": [9.6, 10.2, 10.5], "RPBE": [9.0, 9.6, 10.1], "range": [1.2, 1.1, 0.9], "range_without_RPBE": [1.2, 1.1, 0.9]}}, "backward": {"rev-vdW-DF2_zero_point_change_to_the_top_eV": -0.03, "rev-vdW-DF2_prefactor_over_the_top_at_300_°C_per_s": "6.3e+11", "log10_rate_constant_per_s": {"rev-vdW-DF2": [-4.1, -1.3, 0.7], "r²SCAN+rVV10": [-5.8, -2.7, -0.6], "optB88-vdW": [-4.0, -1.3, 0.7], "RPBE": [-10.4, -6.5, -3.8], "range": [6.4, 5.2, 4.5], "range_without_RPBE": [1.8, 1.4, 1.3]}}}, "in_rev-vdW-DF2": {"apart": {"IrCl(CO)3*": "Ir to 3 Ir; C to 1 Ir (×2); Cl to 1 Ir", "AlH2*": "Al to 3 Ir; H to 1 Ir", "AlH2Cl*": "Al to 3 Ir; H to 1 Ir (×2)", "Ir(CO)3*": "Ir to 3 Ir; C to 1 Ir"}, "along_the_path": {"before": {"eV_against_the_top_on_the_structures_mesh": -0.08, "parting_Ir1–Cl8_Å": 2.62, "forming_Cl8–Al9_Å": 3.75, "bonded": "Ir to 3 Ir; C to 1 Ir (×2); Cl to 1 Ir; Al to 3 Ir; H to 1 Ir"}, "top": {"eV_against_the_top_on_the_structures_mesh": 0.0, "parting_Ir1–Cl8_Å": 3.18, "forming_Cl8–Al9_Å": 3.11, "bonded": "Ir to 3 Ir; C to 1 Ir (×2); Cl to 1 Ir; Al to 3 Ir; H to 1 Ir"}, "after": {"eV_against_the_top_on_the_structures_mesh": -0.23, "parting_Ir1–Cl8_Å": 3.46, "forming_Cl8–Al9_Å": 2.29, "bonded": "Ir to 3 Ir; C to 1 Ir (×2); Cl to 1 Ir; Al to 2 Ir; H to 1 Ir"}}, "at_the_top": {"bonds_to_the_slab_Å": {"Ir1–Ir(s)": [2.63, 2.79, 2.8], "C4–Ir(s)": [2.03], "C6–Ir(s)": [2.03], "Cl8–Ir(s)": [2.38], "Al9–Ir(s)": [2.47, 2.54, 2.61], "H11–Ir(s)": [1.63]}, "own_bonds_Å": {"Ir1–C2": 1.88, "C2–O3": 1.15, "Ir1–C4": 1.99, "C4–O5": 1.19, "Ir1–C6": 2.01, "C6–O7": 1.18, "Al9–H10": 1.58, "Al9–H11": 1.99}, "bader_charge_e": 0.63, "bader_charges_e": {"Ir1": 0.45, "C2": 0.95, "O3": -1.07, "C4": 0.82, "O5": -1.08, "C6": 0.84, "O7": -1.07, "Cl8": -0.43, "Al9": 2.07}, "work_function_eV": {"clean": 5.75, "with_it": 6.08}, "d_band_centre_of_the_bonded_atoms_when_clean_eV": -2.13, "largest_move_of_a_slab_atom_Å": 0.19, "wavenumbers_cm-1": "76i 39 50 57 64 76 86 93 103 127 178 227 237 255 329 377 401 412 415 421 437 449 463 476 482 492 524 781 1772 1793 1921 2003 2005", "structure_Å": "Ir1 0.00 0.00 2.28; C2 0.57 -0.25 4.05; O3 0.94 -0.42 5.13; C4 -0.24 1.97 2.18; O5 -0.34 2.84 2.98; C6 -1.95 -0.49 2.19; O7 -2.81 -0.59 3.00; Cl8 -0.16 -3.17 2.43; Al9 -2.87 -4.64 2.00; H10 -3.03 -4.79 3.56; H11 -3.22 -2.70 1.70; Ir(s) -1.72 -0.61 0.17; Ir(s) 1.12 -0.65 0.00; Ir(s) -0.31 1.79 0.16; Ir(s) -0.28 -3.02 0.06; Ir(s) -3.08 -2.97 0.10; Ir(s) -1.62 -5.41 0.01; Ir(s) -4.42 -5.35 0.02"}}, "doubts": ["Some of these results are doubtful; see the notes after them."], "notes_on_the_results": {"doubts": ["AlH2* is 0.24 eV higher in rev-vdW-DF2 in the lowest pose found with no bond past the usual limit.", "AlH2Cl* is 1.02 eV higher in rev-vdW-DF2 in the lowest pose found with no bond past the usual limit."]}, "run_times": ["a search for a fragment's poses with the learned potential PET-MAD (104 atoms): 757 s on 16 vCPUs (AMD EPYC).", "a search for a step's saddles with the learned potential PET-MAD (107 atoms): 922 s on 16 vCPUs (AMD EPYC).", "rev-vdW-DF2 search for a saddle and its ends in our DFT code, with the learned potential PET-MAD choosing the steps, 2 runs (107 atoms): 638 to 785 s each on 16 vCPUs (AMD EPYC).", "rev-vdW-DF2 relaxation of a slab in our DFT code (96 atoms): 58 s on 16 vCPUs (AMD EPYC).", "rev-vdW-DF2 single point on a slab in our DFT code, with a search for lower electronic states, 3 runs (96 to 107 atoms): 37 to 695 s each on 16 vCPUs (AMD EPYC).", "r²SCAN+rVV10 single point on a slab in our DFT code, with a search for lower electronic states, 2 runs (96 to 107 atoms): 276 to 300 s each on 16 vCPUs (AMD EPYC).", "optB88-vdW single point on a slab in our DFT code, with a search for lower electronic states, 2 runs (96 to 107 atoms): 70 to 137 s each on 16 vCPUs (AMD EPYC, Intel Xeon).", "RPBE single point on a slab in our DFT code, with a search for lower electronic states, 2 runs (96 to 107 atoms): 52 to 113 s each on 16 vCPUs (AMD EPYC).", "searches for saddles and their ends with a learned potential, and not DFT (107 atoms): 25 s on one shared H100.", "rev-vdW-DF2 force constants of an adsorbate by finite differences in our DFT code, 2 runs (107 atoms): 1,443 to 1,671 s each on 16 vCPUs (AMD EPYC, Intel Xeon)."]}